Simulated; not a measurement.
{"step": "Ir(cyclo[CCHCHCHCH])(C2H4)2* → Ir(C2H4)2* + cyclo[CCHCHCHCH]*", "face": "IrAl(110)", "about": "Part of a network of reactions for the thermal atomic layer deposition of IrAl on itself. The slab was cut from the crystal at rev-vdW-DF2's lattice (a = 3.006 Å), and is 6.5 Å thick, with its lowest 50% of atoms held and Al and Ir outermost. In rev-vdW-DF2 it had the lowest surface energy, by only 1 to 3%, of 8 endings of 5 low-index faces that aren't polar, each in its smallest cell, at chemical potentials midway between those of the film's equilibria with its two neighbouring solids. In rev-vdW-DF2's tests of this slab with Cl, CO and an adatom, a finer k-mesh than the energies' moved an energy of adsorption by up to 0.04 eV (2.2%), a wider cell (where the site was the same) by 0.02 eV (1.0%), and more held layers by 0.08 eV (4.1%), where the percentages are of those energies' mean size.", "method": "Plane-wave PAW DFT in our DFT code. rev-vdW-DF2 made the structures and vibrations, from starts that learned potentials proposed, and r²SCAN+rVV10, optB88-vdW and RPBE are single points on those structures. optB88-vdW is close kin to rev-vdW-DF2, so their agreement shows little, and RPBE has no dispersion, so it binds large fragments too weakly. A star marks what is adsorbed. Each fragment is alone in its cell on a clean face, where a film that grows is crowded and rough. Energies are electronic, with no zero-point energy unless they say so. The slab is Al56Ir56, with its lowest 56 atoms held, in a cell of 1.79 nm² by 25 Å, with a dipole correction. Its k-mesh is 2×2 shifted for structures and 2×2 shifted for energies, which are extrapolated from a Gaussian smearing of 0.2 eV. Each energy had a search for lower electronic states. rev-vdW-DF2's also tested for a magnet, and the other methods have spin only where it found one. Wavenumbers are with the slab held still, so by the reduced mass the stretch of a bond to one of its atoms is too low, by up to about half where that atom is much the lighter. Reactants and products are each at their lowest found, and apart, from runs that aren't among those timed here. Atoms count as bonded within 1.22 times the sum of their covalent radii plus 0.1 Å, and hollows of different stacking aren't told apart.", "search": "The learned potential PET-MAD began 32 scans, and refined the lowest, which it also tried at 24 other places. Another learned potential climbed from 32 copies of the lowest tops. DFT tried 4 of the lowest paths, and a lower one may exist. Moves between sites and conformers are taken to be faster than the step. One calculator jumped between all these structures, which is the likely cause of any warning on its trajectory's energy.", "known_errors": ["Against 15 barriers of small molecules on Ru, Rh, Ir and NiAl, derived from measurements (three are those of functionals that match molecular beams, one of them RPBE), the mean absolute error was 0.41 eV (46% of the mean size) in rev-vdW-DF2, 0.50 (55%) in r²SCAN+rVV10, 0.35 (39%) in optB88-vdW and 0.16 (18%) in RPBE. On average rev-vdW-DF2 put the 7 from the gas 0.56 eV (77%) too low, the 5 splittings on the surface 0.29 eV (31%) too low and the 3 recombinations 0.28 eV (22%) too high. In rev-vdW-DF2, 29 differences between them of over 0.2 eV (0.87 on average) were 58% off, and 86% had the right sign. So rev-vdW-DF2 missed our pass mark (0.2 eV and 25%, with differences under 50% off and 85% right in sign). RPBE met it. Trends between faces are barely tested. No measured case had a halogen, a precursor or a large ligand, or was on Mo or a silicide.", "In all 26 whole reactions that were checked against tabulated enthalpies (of metal halides, carbonyls and RuO₄), all four methods put the way from the gaseous precursor to the film too far uphill, by a mean 1.6 to 1.9 eV a molecule (47% to 57% of the mean size). Their spread doesn't show this error, and how it's shared among the steps is unknown.", "A random 162 steps were searched again on PET-MAD alone, about three times as hard and from another seed. In rev-vdW-DF2 its top was over 0.1 eV lower (about 14% of a typical barrier) in 24, and that much higher in 11. Only 10 of the lower ones were converged saddles that lead to the products, and those were at most 0.5 eV lower.", "As a test of the program alone, VASP made r²SCAN+rVV10 single points on the same structures for 1099 steps of smaller fragments without spin. Its barriers differed from our DFT code's by a mean 0.004 eV (0.6% of their mean size), and by at most 0.03."], "outcome": "The top is a saddle that was converged on DFT's forces, with a negative curvature along its mode. DFT relaxations from its two sides gave the structures before and after it. Those could stop at 0.05 eV/Å, so either may be a shelf and no true minimum.", "top_above_the_reactants_eV": {"rev-vdW-DF2": 0.79, "r²SCAN+rVV10": 1.03, "optB88-vdW": 0.6, "RPBE": 0.53, "range": "0.50 eV, 68% of their mean size (0.43 eV without RPBE)"}, "reaction_energy_eV": {"rev-vdW-DF2": 0.42, "r²SCAN+rVV10": 0.56, "optB88-vdW": 0.23, "RPBE": -0.02, "range": "0.58 eV, 189% of their mean size (0.33 eV without RPBE)", "signs": "too near zero to tell"}, "rates": {"about": "By transition-state theory, at kT/h over the highest in free energy of the top and the two sides, with no tunnelling, diffusion or count of equivalent paths. Where two fragments meet, a constant is per site, and is to be multiplied by both coverages. The adsorbate's atoms vibrate harmonically on a rigid slab, with imaginary modes and those under 50 cm⁻¹ raised to that, which understates the entropy of what is loosely bound.", "°C": [200, 300, 400], "forward": {"rev-vdW-DF2_zero_point_change_to_the_top_eV": 0.0, "rev-vdW-DF2_prefactor_over_the_top_at_300_°C_per_s": "5.6e+13", "log10_rate_constant_per_s": {"rev-vdW-DF2": [5.2, 6.8, 7.8], "r²SCAN+rVV10": [2.7, 4.7, 6.1], "optB88-vdW": [7.3, 8.5, 9.3], "RPBE": [8.0, 9.0, 9.8], "range": [5.3, 4.3, 3.7], "range_without_RPBE": [4.6, 3.8, 3.2]}}, "backward": {"rev-vdW-DF2_zero_point_change_to_the_top_eV": 0.01, "rev-vdW-DF2_prefactor_over_the_top_at_300_°C_per_s": "2.0e+12", "log10_rate_constant_per_s": {"rev-vdW-DF2": [8.3, 9.0, 9.5], "r²SCAN+rVV10": [7.2, 8.1, 8.7], "optB88-vdW": [8.4, 9.0, 9.5], "RPBE": [6.4, 7.4, 8.1], "range": [2.0, 1.6, 1.4], "range_without_RPBE": [1.2, 0.9, 0.8]}}}, "in_rev-vdW-DF2": {"apart": {"Ir(cyclo[CCHCHCHCH])(C2H4)2*": "Ir to 2 Al and 2 Ir; C to 1 Ir (×5); C to 1 Al", "Ir(C2H4)2*": "Ir to 2 Al and 2 Ir", "cyclo[CCHCHCHCH]*": "C to 1 Al and 1 Ir; C to 1 Al; C to 1 Ir"}, "along_the_path": {"before": {"eV_against_the_top_on_the_structures_mesh": -0.53, "parting_Ir1–C14_Å": 2.06, "bonded": "Ir to 2 Al and 2 Ir; C to 1 Ir (×3); C to 1 Al"}, "top": {"eV_against_the_top_on_the_structures_mesh": 0.0, "parting_Ir1–C14_Å": 2.44, "bonded": "Ir to 2 Al and 1 Ir; C to 1 Al and 1 Ir; C to 1 Ir; C to 1 Al"}, "after": {"eV_against_the_top_on_the_structures_mesh": -0.21, "parting_Ir1–C14_Å": 3.24, "bonded": "Ir to 2 Al and 2 Ir; C to 1 Al and 1 Ir; C to 1 Ir; C to 1 Al"}}, "at_the_top": {"bonds_to_the_slab_Å": {"Ir1–Al(s)": [2.49, 2.61], "Ir1–Ir(s)": [2.78], "C14–Ir(s)": [2.11], "C14–Al(s)": [2.53], "C15–Ir(s)": [2.22], "C21–Al(s)": [2.47]}, "own_bonds_Å": {"Ir1–C2": 2.18, "Ir1–C5": 2.18, "C2–C5": 1.42, "Ir1–C8": 2.22, "Ir1–C11": 2.19, "C8–C11": 1.41, "Ir1–C14": 2.44, "C14–C15": 1.5, "C15–C17": 1.45, "C17–C19": 1.38, "C14–C21": 1.43, "C19–C21": 1.43}, "bader_charge_e": -1.09, "bader_charges_e": {"Ir1": -0.37, "C2": -0.1, "C5": -0.1, "C8": -0.08, "C11": -0.09, "C14": -0.29, "C15": -0.14, "C17": -0.07, "C19": -0.05, "C21": -0.23}, "work_function_eV": {"clean": 5.18, "with_it": 4.6}, "d_band_centre_of_the_bonded_atoms_when_clean_eV": -1.7, "largest_move_of_a_slab_atom_Å": 0.15, "wavenumbers_cm-1": "134i 52 63 80 92 110 118 131 156 170 218 238 241 307 340 350 383 438 466 574 601 703 707 726 745 785 796 801 804 813 883 885 905 935 940 957 967 988 1011 1042 1077 1127 1174 1179 1189 1203 1215 1280 1355 1409 1423 1440 1475 1485 2929 3009 3022 3029 3031 3084 3088 3103 3107 3108 3121 3126", "structure_Å": "Ir1 0.00 0.00 1.95; C2 -1.56 0.85 3.21; H3 -1.62 0.29 4.14; H4 -2.50 0.94 2.66; C5 -0.55 1.82 3.01; H6 -0.73 2.67 2.35; H7 0.19 2.03 3.79; C8 1.94 -0.06 3.04; H9 2.60 -0.78 2.58; H10 2.34 0.96 3.12; C11 0.89 -0.47 3.89; H12 0.75 -1.53 4.11; H13 0.52 0.21 4.66; C14 0.37 -2.41 1.73; C15 -1.04 -2.86 1.95; H16 -1.80 -2.09 2.18; C17 -0.99 -3.99 2.86; H18 -1.87 -4.48 3.28; C19 0.33 -4.28 3.13; H20 0.70 -5.12 3.74; C21 1.17 -3.36 2.43; H22 2.26 -3.34 2.50; Al(s) 1.17 1.15 0.07; Al(s) -1.49 -0.66 -0.09; Ir(s) 0.99 -1.58 -0.11; Al(s) 1.13 -4.19 0.11; Ir(s) -1.39 -3.31 -0.19"}}, "notes": ["Whatever has over nine atoms other than H is in a wider cell than the rest. Each energy is taken against its own cell's clean slab."], "doubts": ["Some of these results are doubtful; see the notes after them."], "notes_on_the_results": {"doubts": ["Ir(cyclo[CCHCHCHCH])(C2H4)2* has a ring that lies on the slab, and holds its Ir by only one carbon, so it's well on the way to splitting."]}, "run_times": ["a search for a fragment's poses with the learned potential PET-MAD (134 atoms): 1,558 s on 16 vCPUs (Intel Xeon).", "a search for a step's saddles with the learned potential PET-MAD (134 atoms): 934 s on 16 vCPUs (AMD EPYC).", "rev-vdW-DF2 search for a saddle and its ends in our DFT code, with the learned potential PET-MAD choosing the steps, 2 runs (134 atoms): 764 to 1,700 s each on 16 vCPUs (AMD EPYC).", "rev-vdW-DF2 relaxation of a slab in our DFT code (112 atoms): 81 s on 16 vCPUs (AMD EPYC).", "rev-vdW-DF2 single point on a slab in our DFT code, with a search for lower electronic states, 3 runs (112 to 134 atoms): 57 to 543 s each on 16 vCPUs (AMD EPYC).", "r²SCAN+rVV10 single point on a slab in our DFT code, with a search for lower electronic states, 2 runs (112 to 134 atoms): 174 to 245 s each on 16 vCPUs (AMD EPYC).", "optB88-vdW single point on a slab in our DFT code, with a search for lower electronic states, 2 runs (112 to 134 atoms): 64 to 75 s each on 16 vCPUs (AMD EPYC).", "RPBE single point on a slab in our DFT code, with a search for lower electronic states, 2 runs (112 to 134 atoms): 40 to 50 s each on 16 vCPUs (AMD EPYC).", "searches for saddles and their ends with a learned potential, and not DFT (134 atoms): 11 s on one shared H100.", "rev-vdW-DF2 force constants of an adsorbate by finite differences in our DFT code, 4 runs (134 atoms): 804 to 1,262 s each on 16 vCPUs (AMD EPYC, Intel Xeon)."]}